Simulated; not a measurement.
{"formula": "C6H10EuN3O11P2", "space_group": "C2/c", "property": "Mössbauer parameters", "of": {"nucleus": "151Eu"}, "method": {"name": "r²SCAN+rVV10", "program": "dft", "known_error": "In our tests its isomer shifts missed 26 measured ones by 1.3 mm/s on average, of a range of 14."}, "notes": ["The parameters are for atoms at rest. Velocities are for the γ ray of 21.54 keV. The coupling is eQVzz, for the ground level's tabulated quadrupole moment Q of +903 mb (Stone, IAEA, INDC(NDS)-0833, 2021).", "The isomer shift is against EuF₃, from the density at the nucleus by a straight line that is fitted to the measured shifts of 26 sites. It spreads the shifts of Eu(II) about half as widely again as they are measured. For Eu(III) it has held only in oxides and a fluoride. Beside Cl and Br, r²SCAN left that ion partly divalent, and its shift 4 mm/s too low. We haven't compared this nucleus's calculated couplings with measured ones.", "Spin–orbit coupling is left out, which can move the gradients at and beside Eu. In our tests it moved some heavy elements' by next to nothing, and Bi's in Bi₂Se₃ by over half.", "The gradients are those of the magnetic state, whose order, uneven filling of the orbitals or slight distortion can give a site a gradient or an asymmetry that the structure's symmetry forbids.", "The line was fitted to shifts from −13.6 to +0.8 mm/s, so one outside that range may be further off.", "The remaining notes are on the crystal's structure and ground state.", "r²SCAN puts Eu's filled 4f levels too high, which narrows the gap of a compound of divalent Eu or closes it, and its volume can be 5% too small. It also binds trivalent Eu too weakly, by about 0.6 eV for each Eu atom beyond its usual error, in our test against measurement.", "Beside the open 4f shell of trivalent Ce, Eu or Yb, the gap in r²SCAN+rVV10 usually opens at the 4f levels, and was 4 to 8 times too narrow in our tests on five oxides.", "r²SCAN+rVV10 can choose the wrong magnetic order, or give one to a crystal that really has none."], "caution": "The crystal's structure or ground state is in some doubt; see the notes after the results.", "values": {"sites": {"Eu": {"isomer_shift_mm_per_s": 1.3, "quadrupole_coupling_mm_per_s": null}}}, "structure": {"cell": {"a": 13.621, "b": 10.702, "c": 9.959, "beta": 108.31}, "sites": [["Eu", "4e", 0, 0.1346, 0.25], ["C", "8f", 0.1416, 0.2377, 0.9236], ["C", "8f", 0.1796, 0.2555, 0.697], ["C", "8f", 0.1815, 0.2365, 0.0815], ["P", "8f", 0.1549, 0.0999, 0.6197], ["O", "4e", 0, 0.5371, 0.25], ["O", "8f", 0.0649, 0.3609, 0.3462], ["O", "8f", 0.0772, 0.0354, 0.6741], ["O", "8f", 0.1166, 0.2244, 0.1447], ["O", "8f", 0.1294, 0.1144, 0.4618], ["O", "8f", 0.2386, 0.4723, 0.3188], ["N", "4e", 0, 0.4223, 0.25], ["N", "8f", 0.2182, 0.2507, 0.8511], ["H", "8f", 0.0871, 0.3157, 0.8932], ["H", "8f", 0.0976, 0.1513, 0.89], ["H", "8f", 0.1084, 0.3103, 0.6644], ["H", "8f", 0.1822, 0.4353, 0.3476], ["H", "8f", 0.2364, 0.3027, 0.6583]], "relaxed_in": "r²SCAN+rVV10", "starting_structure": "a measured one from the Crystallography Open Database"}, "ground_state": {"method": "r²SCAN+rVV10", "program": "dft", "energy_above_hull_meV_per_atom": 301, "magnetic_order": "antiferromagnetic"}, "notes_on_the_results": {"notes": ["At Eu the calculation gives a quadrupole coupling eQVzz of +4.74 mm/s, from Vzz = +3.78 at 79° to its shortest bond (to O) and η = 0.86, with Vzz in 10²¹ V/m².", "No quadrupole coupling is given as a value, since the f shell isn't half full, and this calculation can't be relied on for which of its orbitals are filled.", "No hyperfine field is given, since in our tests at Eu and Gd its contact part was 3 to 8 times the whole measured field.", "The remaining notes are on the crystal's structure and ground state.", "Its Eu has a moment of about 6 μB, which marks it as trivalent, or nearly so. The real trivalent ion has no moment in its ground state, since its orbital moment, which is left out here, cancels its spin. r²SCAN+rVV10 also puts its one empty majority-spin 4f level at or just above the Fermi level, which closes any real gap or makes it far too narrow.", "In its magnetic order, a distortion strains the crystal by up to 0.6% and shifts atoms by up to 0.05 Å, which is averaged out in the structure that is given."]}, "run_times": {"this_property": ["r²SCAN+rVV10 single point with electric field gradients (132 atoms, 36 k-points, spin-polarised): 11 min on 16 vCPUs (AMD EPYC)."]}}